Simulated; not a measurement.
{"material": "amorphous SiO₂/largely crystalline HfO₂ with an oxide layer of 75% La and 25% Dy", "family": "dipole layers between amorphous silica and largely crystalline hafnia", "design": {"dopant": "La", "codopant": "Dy", "share": 25}, "added_cations_1e14_per_cm2": {"Dy": 1.81, "La": 5.44}, "method": "Learned potentials made this structure. NEP89 quenched the two films, and PET-MAD relaxed them, and then, with every mass set to 25 u, melted the middle of the stack at 5000 K, held it at 3200 K for 4.5 ps, cooled it to 1400 K in 9 ps and then to 100 K, and relaxed it. r²SCAN in our DFT code at 500 eV (PAW, Γ point, dipole correction) then relaxed it for up to 12 steps, towards 0.12 eV/Å. Atoms tagged 0 stayed where the potentials put them, and those tagged 2 moved as one body. The undoped stacks' and crystalline oxides' values were calculated beforehand in our DFT code, with the same PAW files. A threshold shift is the vacuum step of a blank, which is the same stack with a layer of HfO₂, less this stack's. The learned potential is poor for open 4f shells, so it melted Y in place of Dy, and only the DFT relaxation tells the two apart. There Dy is trivalent, with its 4f electrons held in the core, so their levels are left out of the gap.", "check_against_measurements": "This method missed its check: for six elements, differences between mean shifts were 0.32 V off, where 0.25 was allowed and predicting no change gives 0.44. That supports a large change's direction, and not its size. The other quantities are unchecked. Measured with Dy alone, in other stacks: about −0.25 V from a 1 nm cap, of which an unknown share reached the interface (Van Elshocht et al., Journal of Vacuum Science and Technology B 27, 209, 2009).", "limits": "There is no silicon channel, gate metal or fixed charge, and the layer was put at the interface by hand. The potentials have no explicit long-range electrostatics. PET-MAD's energies favour large dipoles more than r²SCAN's do, so it probably exaggerates differences between layers. The slab's free faces can set its gap. The melt's height is fixed by an assumed volume for each oxide, which the added thickness mostly repeats.", "note": "This is one small glass. Its step scatters from glass to glass by 0.6 to 1.2 V, depending on the layer, so only the mean of many is a prediction. A state's shares are as our DFT code divides it among the atoms, and another division would give other shares.", "caution": "Some of these results are doubtful; see the notes after them.", "zero_of_the_shifts": "The blank only adds HfO₂ to HfO₂, which should shift nothing, yet its vacuum step lies 0.26 ± 0.05 V from that of the stack with no layer, for an unknown cause. So the zero of these shifts is unsure by about that much, and those from the blank were mostly more negative than the measured ones.", "threshold_shift_of_all_cells_V": {"mean": -0.62, "standard_error": 0.06, "cells": 127, "mean_from_the_stack_with_no_layer": -0.359}, "r2SCAN": {"vacuum_step_hafnia_less_silica_eV": -0.655, "slab_gap_eV": 4.42, "highest_filled_state_shares": {"Si": 0.0, "O": 0.95, "Hf": 0.04, "La": 0.01, "Dy": 0.0}, "lowest_empty_state_shares": {"Si": 0.01, "O": 0.44, "Hf": 0.49, "La": 0.04, "Dy": 0.02}, "threshold_shift_V": -1.186, "largest_force_left_eV_per_angstrom": 0.115, "dopants": {"Dy": {"effective_coordination_number": 6.01, "oxygen_bond_angstrom": 2.329, "share_of_its_oxygens_on_Si": 0.73, "share_of_its_oxygens_on_Hf": 0.18}, "La": {"effective_coordination_number": 6.08, "oxygen_bond_angstrom": 2.456, "share_of_its_oxygens_on_Si": 0.5, "share_of_its_oxygens_on_Hf": 0.57}}, "Si_O_Si_bridges": 39, "oxygens_on_one_Si": 18, "O_O_bonds": 0}, "structure_from_the_learned_potentials": {"cell_angstrom": [10.5, 10.5, 30.0], "elements": "Si O O O O Si Si O O O Si O Si O O Si Si O Si Si O O O O O O O Si O O Si O O O O O O O Si O Si Si O O Si O Si O O O O Si O O O O Si O O O Si O O Si O O Si O O Si Si Si O O O O Hf O O Hf Hf O O O O O Hf O O O O O Hf O O O Hf O O O O O O Hf O O Hf Hf Hf O O O O O Hf O O Hf Hf Hf O O Hf O O Hf O O O O Hf Hf O O Hf O Hf O Hf Hf O Hf Hf O O O La O La O La O O La O Dy Dy O La O O O O La", "tags": "11111010010010001101010101001101001111001001101010010010000111100101101111211121121112111212112221221111212212122111111222222121212211222212222211111111111111111111", "positions_angstrom": [[5.045, 8.851, 16.277], [1.641, 7.884, 14.642], [9.518, 6.223, 11.083], [8.362, 2.824, 13.828], [8.308, 2.859, 11.159], [1.683, 9.349, 6.162], [9.11, 7.039, 9.759], [3.358, 4.165, 8.757], [4.925, 0.256, 5.919], [9.404, 0.448, 10.657], [9.61, 0.079, 6.346], [5.833, 0.377, 8.386], [3.432, 1.939, 11.803], [0.012, 7.313, 9.038], [5.95, 8.423, 5.59], [5.747, 9.278, 8.656], [8.267, 1.588, 10.187], [2.416, 2.924, 12.629], [7.364, 8.308, 6.434], [2.001, 9.72, 11.392], [2.105, 6.207, 8.005], [4.2, 4.718, 13.072], [8.967, 1.576, 6.168], [0.042, 2.079, 16.909], [4.511, 8.769, 7.71], [3.094, 8.478, 11.34], [7.072, 8.589, 8.017], [4.584, 9.181, 6.116], [4.951, 2.062, 12.365], [10.26, 4.198, 12.336], [1.116, 0.447, 8.467], [2.906, 0.395, 12.099], [8.209, 4.13, 6.858], [3.106, 8.949, 5.438], [5.35, 7.296, 12.109], [1.21, 6.531, 12.504], [7.099, 0.453, 10.628], [0.195, 5.526, 20.975], [8.014, 2.541, 7.09], [8.266, 6.064, 8.758], [8.265, 9.803, 11.094], [0.682, 6.831, 7.633], [0.907, 7.991, 6.555], [7.614, 4.912, 12.645], [4.434, 7.684, 10.839], [1.533, 2.036, 8.452], [8.706, 3.707, 12.512], [8.243, 2.182, 8.662], [1.45, 5.134, 10.359], [2.145, 10.183, 7.473], [6.48, 2.259, 6.682], [3.049, 3.849, 13.856], [10.131, 0.107, 7.903], [10.202, 5.732, 6.977], [5.971, 5.948, 14.621], [7.892, 6.78, 6.265], [8.597, 5.654, 7.208], [3.987, 2.076, 7.492], [8.492, 9.428, 6.026], [8.431, 8.419, 10.247], [0.407, 5.482, 11.574], [3.852, 6.428, 9.988], [5.392, 8.788, 10.118], [5.31, 1.259, 7.123], [0.48, 10.253, 5.468], [3.442, 2.062, 10.183], [3.064, 2.584, 8.69], [1.458, 10.259, 9.943], [0.824, 9.124, 12.358], [2.675, 5.5, 9.325], [0.593, 7.815, 13.404], [9.188, 6.106, 17.351], [6.28, 1.338, 15.082], [4.476, 7.29, 16.45], [1.92, 9.357, 22.748], [7.228, 2.811, 20.774], [0.342, 3.454, 18.221], [6.519, 9.182, 16.914], [8.918, 9.357, 22.746], [5.778, 5.625, 16.631], [3.643, 9.406, 19.175], [3.67, 9.03, 24.56], [5.52, 8.401, 19.348], [3.964, 4.657, 17.111], [5.691, 5.658, 18.82], [1.915, 1.384, 22.546], [3.62, 4.18, 19.06], [0.055, 0.291, 20.852], [8.638, 0.435, 18.592], [5.419, 4.105, 22.746], [7.141, 0.224, 20.813], [8.92, 4.109, 22.75], [1.936, 1.533, 20.373], [5.333, 0.487, 18.832], [3.668, 1.338, 24.501], [0.168, 6.59, 24.511], [3.67, 10.47, 23.03], [2.237, 7.947, 18.554], [7.169, 6.589, 24.506], [1.92, 4.108, 22.745], [8.647, 3.062, 18.575], [0.196, 2.67, 20.108], [8.83, 5.616, 18.91], [5.399, 1.656, 20.474], [0.171, 3.779, 24.56], [7.172, 5.69, 20.915], [5.418, 7.884, 24.136], [0.168, 10.472, 23.031], [7.023, 9.679, 18.844], [7.167, 3.779, 24.562], [3.529, 7.94, 20.708], [0.168, 9.032, 24.559], [8.916, 1.385, 22.55], [3.632, 2.728, 20.632], [5.26, 6.809, 20.477], [3.712, 5.431, 20.757], [5.491, 3.096, 18.896], [7.199, 4.232, 19.376], [9.14, 6.81, 20.533], [8.918, 7.885, 24.137], [8.92, 6.636, 22.552], [3.67, 6.588, 24.508], [5.418, 2.633, 24.136], [5.416, 1.384, 22.55], [0.168, 1.338, 24.503], [1.863, 6.742, 20.334], [7.167, 9.03, 24.561], [0.283, 7.986, 20.399], [5.416, 6.632, 22.553], [6.459, 3.724, 16.252], [8.919, 2.633, 24.136], [1.918, 7.886, 24.14], [2.22, 4.958, 14.681], [8.312, 8.313, 19.501], [0.169, 5.224, 23.037], [5.42, 9.355, 22.744], [3.67, 5.222, 23.035], [7.169, 1.337, 24.507], [8.913, 1.542, 20.33], [7.169, 5.22, 23.034], [1.917, 6.636, 22.555], [1.919, 2.633, 24.132], [7.17, 10.471, 23.033], [3.668, 3.779, 24.56], [10.163, 4.878, 16.838], [2.299, 2.73, 18.492], [4.621, 1.881, 16.736], [5.073, 8.969, 14.639], [0.09, 9.398, 18.589], [3.955, 9.807, 17.014], [3.782, 6.881, 13.843], [3.735, 0.187, 20.89], [2.033, 0.137, 18.965], [5.871, 0.12, 13.24], [1.803, 5.262, 18.823], [5.999, 3.659, 13.923], [7.5, 6.996, 13.269], [7.742, 6.224, 16.688], [8.424, 2.254, 16.177], [7.788, 9.338, 12.557], [10.167, 7.387, 17.328], [9.564, 7.493, 13.747], [3.889, 2.849, 14.831], [1.872, 6.394, 16.641]]}, "structure_after_r2SCAN": {"cell_angstrom": [10.5, 10.5, 30.0], "elements": "Si O O O O Si Si O O O Si O Si O O Si Si O Si Si O O O O O O O Si O O Si O O O O O O O Si O Si Si O O Si O Si O O O O Si O O O O Si O O O Si O O Si O O Si O O Si Si Si O O O O Hf O O Hf Hf O O O O O Hf O O O O O Hf O O O Hf O O O O O O Hf O O Hf Hf Hf O O O O O Hf O O Hf Hf Hf O O Hf O O Hf O O O O Hf Hf O O Hf O Hf O Hf Hf O Hf Hf O O O La O La O La O O La O Dy Dy O La O O O O La", "tags": "11111010010010001101010101001101001111001001101010010010000111100101101111211121121112111212112221221111212212122111111222222121212211222212222211111111111111111111", "positions_angstrom": [[4.889, 8.852, 16.132], [1.58, 7.902, 14.571], [9.5, 6.191, 11.054], [8.288, 2.789, 13.758], [8.305, 2.872, 11.118], [1.683, 9.349, 6.162], [9.107, 7.037, 9.755], [3.358, 4.165, 8.757], [4.925, 0.256, 5.919], [9.416, 0.453, 10.652], [9.61, 0.079, 6.346], [5.833, 0.377, 8.386], [3.413, 1.908, 11.758], [0.012, 7.313, 9.038], [5.95, 8.423, 5.59], [5.747, 9.278, 8.656], [8.271, 1.584, 10.18], [2.355, 2.894, 12.516], [7.364, 8.308, 6.434], [1.986, 9.703, 11.373], [2.105, 6.207, 8.005], [4.126, 4.704, 12.928], [8.967, 1.576, 6.168], [-0.072, 2.099, 16.818], [4.511, 8.769, 7.71], [3.081, 8.456, 11.323], [7.072, 8.589, 8.017], [4.584, 9.181, 6.116], [4.929, 2.055, 12.308], [10.239, 4.19, 12.324], [1.116, 0.447, 8.467], [2.9, 0.367, 12.074], [8.209, 4.13, 6.858], [3.106, 8.949, 5.438], [5.364, 7.282, 12.055], [1.172, 6.553, 12.445], [7.11, 0.441, 10.606], [0.032, 5.556, 20.787], [8.014, 2.541, 7.09], [8.266, 6.064, 8.758], [8.282, 9.802, 11.089], [0.682, 6.831, 7.633], [0.907, 7.991, 6.555], [7.595, 4.915, 12.62], [4.436, 7.687, 10.809], [1.533, 2.036, 8.452], [8.677, 3.704, 12.482], [8.243, 2.182, 8.662], [1.448, 5.121, 10.35], [2.145, 10.183, 7.473], [6.48, 2.259, 6.682], [2.97, 3.855, 13.721], [10.131, 0.107, 7.903], [10.202, 5.732, 6.977], [5.843, 5.924, 14.496], [7.892, 6.78, 6.265], [8.597, 5.654, 7.208], [3.987, 2.076, 7.492], [8.492, 9.428, 6.026], [8.436, 8.421, 10.24], [0.386, 5.465, 11.551], [3.859, 6.434, 9.955], [5.381, 8.811, 10.117], [5.31, 1.259, 7.123], [0.48, 10.253, 5.468], [3.461, 2.011, 10.143], [3.064, 2.584, 8.69], [1.455, 10.242, 9.925], [0.779, 9.128, 12.305], [2.675, 5.5, 9.325], [0.532, 7.82, 13.344], [9.046, 6.134, 17.169], [6.182, 1.321, 15.02], [4.328, 7.291, 16.296], [1.764, 9.404, 22.57], [7.085, 2.85, 20.623], [0.208, 3.501, 18.099], [6.366, 9.144, 16.769], [8.763, 9.404, 22.569], [5.64, 5.629, 16.502], [3.49, 9.421, 19.013], [3.515, 9.077, 24.383], [5.387, 8.455, 19.248], [3.827, 4.661, 16.978], [5.559, 5.699, 18.659], [1.76, 1.431, 22.369], [3.463, 4.195, 18.924], [-0.111, 0.321, 20.666], [8.478, 0.476, 18.382], [5.264, 4.152, 22.569], [6.996, 0.262, 20.627], [8.764, 4.156, 22.572], [1.794, 1.554, 20.202], [5.187, 0.514, 18.664], [3.513, 1.385, 24.323], [0.013, 6.637, 24.333], [3.515, 10.516, 22.852], [2.089, 7.957, 18.388], [7.014, 6.636, 24.328], [1.765, 4.155, 22.567], [8.525, 3.101, 18.456], [0.058, 2.696, 19.97], [8.666, 5.663, 18.723], [5.251, 1.683, 20.307], [0.016, 3.826, 24.382], [7.025, 5.723, 20.745], [5.263, 7.931, 23.959], [0.013, 10.518, 22.853], [6.877, 9.704, 18.676], [7.012, 3.826, 24.384], [3.371, 7.965, 20.54], [0.013, 9.079, 24.382], [8.761, 1.432, 22.372], [3.484, 2.761, 20.49], [5.112, 6.834, 20.313], [3.562, 5.467, 20.59], [5.34, 3.13, 18.761], [7.054, 4.256, 19.224], [8.987, 6.845, 20.356], [8.763, 7.932, 23.959], [8.765, 6.683, 22.375], [3.515, 6.635, 24.331], [5.263, 2.68, 23.958], [5.261, 1.431, 22.372], [0.013, 1.385, 24.325], [1.707, 6.775, 20.162], [7.012, 9.077, 24.383], [0.134, 8.013, 20.238], [5.261, 6.679, 22.375], [6.34, 3.741, 16.145], [8.764, 2.68, 23.958], [1.763, 7.933, 23.962], [2.131, 4.962, 14.528], [8.188, 8.36, 19.321], [0.014, 5.27, 22.86], [5.265, 9.402, 22.566], [3.515, 5.269, 22.857], [7.014, 1.384, 24.329], [8.768, 1.578, 20.156], [7.014, 5.267, 22.857], [1.762, 6.683, 22.378], [1.764, 2.68, 23.954], [7.015, 10.518, 22.855], [3.514, 3.826, 24.382], [10.022, 4.898, 16.686], [2.164, 2.74, 18.356], [4.478, 1.911, 16.618], [4.925, 8.98, 14.501], [-0.069, 9.426, 18.432], [3.81, 9.808, 16.87], [3.695, 6.87, 13.72], [3.59, 0.221, 20.714], [1.886, 0.149, 18.802], [5.855, 0.109, 13.171], [1.645, 5.263, 18.673], [5.926, 3.661, 13.83], [7.434, 6.978, 13.262], [7.616, 6.259, 16.468], [8.312, 2.198, 16.096], [7.789, 9.34, 12.542], [10.023, 7.416, 17.147], [9.514, 7.485, 13.692], [3.813, 2.864, 14.694], [1.729, 6.398, 16.504]]}, "notes_on_the_results": {"known_limit": "Where our DFT code holds a lanthanide's 4f shell in the core, it uses pslibrary's PAW files with an added f projector. That projector was set by agreement with VASP, so a repeat in VASP isn't wholly independent. "}, "run_times": ["melt and quench of 2 cells with the learned potential PET-MAD, 64 runs (164 atoms): 2,838 to 6,521 s each on 4 vCPUs (AMD EPYC, Intel Xeon).", "r²SCAN relaxation in our DFT code, 127 runs (164 atoms): 148 to 838 s each on 16 vCPUs (AMD EPYC, Intel Xeon).", "HSE06 single point in our DFT code, 4 runs (164 atoms): 502 to 893 s each on 16 vCPUs (AMD EPYC, Intel Xeon)."]}